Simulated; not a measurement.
{"formula": "LaSe2F", "space_group": "Cm", "property": "band gap", "method": {"name": "HSE06, without phonons or spin–orbit coupling, but for the values that name the coupling", "program": "dft", "known_error": "In our tests on 27 semiconductors to which it gave under 1 eV, HSE06 missed the measured gap by 0.2 eV on average."}, "notes": ["Coordinates of k are in the reciprocal axes of the conventional cell."], "values": {"band_gap_eV": 0.88, "gap_type": "indirect", "valence_top_at": "zone-boundary point k = (1, 0, −0.5)", "conduction_bottom_at": "zone-boundary point k = (1, 0, 0)", "least_direct_gap_eV": 1.1, "least_direct_gap_at": "zone-boundary point k = (1, 0, −0.5)", "band_gap_with_spin_orbit_eV": 0.87}, "structure": {"cell": {"a": 10.727, "b": 4.204, "c": 8.986, "beta": 114.88}, "sites": [["La", "2a", 0, 0, 0], ["La", "2a", 0.408, 0, 0.5745], ["Se", "2a", 0.1326, 0, 0.6131], ["Se", "2a", 0.2567, 0, 0.9073], ["Se", "2a", 0.4883, 0, 0.2603], ["Se", "2a", 0.7186, 0, 0.2818], ["F", "2a", 0.524, 0, 0.8715], ["F", "2a", 0.8872, 0, 0.7024]], "relaxed_in": "r²SCAN", "starting_structure": "a calculated one from the Alexandria database"}, "ground_state": {"method": "r²SCAN", "program": "dft", "energy_above_hull_meV_per_atom": 79, "band_gap_eV": 0.38, "magnetic_order": "none"}, "notes_on_the_results": {"notes": ["The gap with spin–orbit coupling is HSE06's, less the 0.01 eV that the coupling takes from the gap in r²SCAN on this structure."]}, "run_times": {"this_property": ["HSE06 single point with band energies (8 atoms, 100 k-points, bands at 1 k-point): 28 s on 16 vCPUs (Intel Xeon).", "r²SCAN+SOC single point with band energies (8 atoms, 100 k-points, with a search for the band edges over many further k-points): 46 s on 16 vCPUs (Intel Xeon).", "Together these used 20 vCPU-minutes.", "Of these, the runs added for a study of the band edges with spin–orbit coupling (methods run: r²SCAN+SOC) used 12 vCPU-minutes.", "A calculation may also rest on runs that weren't added for it."]}}